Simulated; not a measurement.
{"formula": "Fe3Ga2Si3", "space_group": "P-1", "property": "orbital make-up of the electronic states", "method": {"name": "r²SCAN, with Löwdin's projections of the states", "program": "our DFT code", "known_error": "In our tests on 61 crystals, our DFT code and VASP agreed within 0.05 eV on a centre and 1 point on a share nine times in ten, but another choice of orbitals often changes a share by 10 to 60% of itself, and typically moves a centre by 0.1 eV, or by 0.3 for an early metal's d and 0.7 for a metal's p."}, "notes": ["Our DFT code projects the states on free atoms' orbitals, made orthogonal by Löwdin's method, and our own script averages over energy, so counts and shares are approximate.", "A shell's centre is the mean energy of the middle 80% of its filled states, over all its element's atoms, and its marks are the means around their 10% and 90% points. Its count includes its share of the bonds, so a formally empty shell has one too.", "Energies are from the valence-band top, and states are counted down to −12 eV, or −17 for Ga 4s, Ga 4p and Si 3p. A shell may have gaps between its marks, so its centre is a mean and needn't be a level. Weight in a distant band can pull a mark far out, and the centre too.", "The shares of the highest filled and the lowest empty state are means over any states that are degenerate with them. Those within 0.3 eV can differ, since a flatter band nearby can outweigh that state.", "The rest of the states lies in shells that aren't named, such as most elements' outer s, or in no orbital, as between the atoms. Most metals' empty p shells aren't projected on, so their neighbours' counts and shares take in part of that weight.", "The remaining notes are on the crystal's structure and ground state.", "r²SCAN puts the magnetic metals Cr, Fe and Co too low in energy beside many of their compounds, so one that has been made can seem unstable, most of all where that element is among its competing phases.", "In an intermetallic compound, boride, carbide or silicide of a transition metal, the gap in r²SCAN can be too wide as well as too narrow.", "r²SCAN can choose the wrong magnetic order, or give one to a crystal that really has none."], "caution": "The crystal's structure or ground state is in some doubt; see the notes after the results.", "structure": {"cell": {"a": 4.574, "b": 6.339, "c": 7.454, "alpha": 102.58, "beta": 107, "gamma": 100.24}, "sites": [["Fe", "2i", 0.0404, 0.2886, 0.4173], ["Fe", "2i", 0.1332, 0.3156, 0.0557], ["Fe", "2i", 0.3655, 0.0311, 0.2342], ["Ga", "2i", 0.0324, 0.6299, 0.2678], ["Ga", "2i", 0.4271, 0.6765, 0.0721], ["Si", "2i", 0.1842, 0.9744, 0.891], ["Si", "2i", 0.2679, 0.026, 0.5227], ["Si", "2i", 0.4627, 0.5931, 0.6496]], "relaxed_in": "r²SCAN", "starting_structure": "a guess, made by putting other elements into another crystal's structure, and relaxing or resizing it with learned potentials"}, "values": {"filled_shells": {"Fe 3d": {"electrons_per_atom": 7.2, "centre_eV": -2.03, "lower_mark_eV": -4.5, "upper_mark_eV": -0.7}, "Ga 4s": {"electrons_per_atom": 1.1, "centre_eV": -7.18, "lower_mark_eV": -11.5, "upper_mark_eV": -2.8}, "Ga 4p": {"electrons_per_atom": 2.2, "centre_eV": -5.04, "lower_mark_eV": -10.7, "upper_mark_eV": -1.4}, "Si 3p": {"electrons_per_atom": 2.8, "centre_eV": -4.72, "lower_mark_eV": -9.5, "upper_mark_eV": -1.8}}, "shares_within_0.3_eV_of_the_valence_band_top_percent": {"Fe 3d": 70, "Si 3p": 12, "Ga 4p": 9, "Ga 4s": 2, "the rest": 6}, "shares_within_0.3_eV_of_the_conduction_band_bottom_percent": {"Fe 3d": 81, "Si 3p": 9, "Ga 4p": 5, "Ga 4s": 1, "the rest": 3}, "shares_of_the_highest_filled_state_percent": {"Fe 3d": 60, "Si 3p": 24, "Ga 4p": 4, "Ga 4s": 2, "the rest": 10}, "shares_of_the_lowest_empty_state_percent": {"Fe 3d": 88, "Si 3p": 6, "Ga 4p": 3, "Ga 4s": 1, "the rest": 2}}, "ground_state": {"method": "r²SCAN", "program": "our DFT code", "energy_above_hull_meV_per_atom": 68, "magnetic_order": "antiferromagnetic", "kind_of_order_is_decided_in_this_method": false}, "notes_on_the_results": {"notes": ["The remaining notes are on the crystal's structure and ground state.", "The magnetic order is undecided, since the lowest states are too close to rank with confidence."]}, "run_times": {"this_property": ["Our DFT code, r²SCAN single point with density of states (16 atoms, 175 k-points, 1,040-point k-mesh for the density of states, spin-polarised): 8.3 min on 16 vCPUs (AMD EPYC)."]}}